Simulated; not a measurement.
{"formula": "Sc11Nb3O24", "space_group": "P1", "property": "point defect", "of": {"defect": "Cl on O's site", "site": ["O", "1a", 0.4027, 0.3687, 0.5769]}, "method": {"name": "r²SCAN supercell at one k-point, searched from several starting structures in PBEsol, relaxed in VASP, given its energies by single points in our DFT code, corrected for its size, and set against HSE06's band edges", "program": "VASP 6.6.1 for the supercells' structures, with our DFT code for their energies, our DFT code for the band edges and the permittivity, and pydefect 0.10.1 for the correction", "known_error": "Twenty donors' levels were 0.15 eV from measured ones on average, but the seven deeper than 0.1 eV were 0.4 off and the worst 1.4; formation energies were 0.5 eV off for Schottky and Frenkel pairs, nearly all in halides, and a like calculation of neutral oxygen vacancies was 0.8 eV off. All those tests but the oxygen vacancies' had VASP's energies for the supercells, and not our DFT code's. The cells weren't relaxed again in our DFT code, which would usually change the energies only slightly."}, "notes": ["Charges from +1 to −1 were calculated, in a supercell of 228 atoms whose images lie 9.3 Å apart. There, at one mean-value k-point, away from Γ, VASP relaxed 13 defect structures with PBEsol, and then, with r²SCAN, the best at each charge that the defect held. A relaxation stops, often at its first step in the second functional, once it is predicted to gain under 4 meV more in the first or 8 meV in the second, and that gain is counted. One that runs out of steps may have up to 50 meV left. The size correction (after Kumagai and Oba) uses a static permittivity of 24 to 32 by axis. Of three sites it is on the one that is lowest at a charge of +1, by 0.33 and 0.69 eV in PBEsol. Its other charges were started only there, and on another site its levels may differ. Of the 48 sites that O has, only three were calculated.", "Only the nearest neighbours are listed, so longer bonds may be left out. In such a compound of Nb, HSE06's gap may be too wide as well as too narrow, and the levels' depths err with it. The edges' error also passes into the formation energies of charged states, and of those with a shallow or localised carrier.", "The remaining notes are on the crystal's structure and ground state.", "In a wide-gap oxide of Ti, V, Nb, Ta, Mo or W, the gap in r²SCAN is typically 0 to 15% below the measured edge of absorption, by our tests."], "caution": "Some of these results are doubtful; see the notes after them.", "values": {"host_band_gap_eV": 4.52, "stable_charges": [1], "further_charges_may_be_stable": true, "transition_levels": [], "formation_energy_with_fermi_level_at_valence_band_top_eV": {"+1": -1.7}, "formation_energy_with_fermi_level_in_mid_gap_eV": 0.57, "growth_for_these_energies": {"favours_the_defect": "most", "chemical_potentials_from_elements_at_0_K_eV": {"Cl": -2.13, "O": -3.91}, "in_equilibrium_with": ["the phases into which the crystal would decompose, in its place", "solid Sc₂O₃ from the Materials Project", "solid ScNbO₄ from the Materials Project", "solid ScOCl (structure by analogy)", "solid ScNb₃O₆ from our own calculations"]}}, "structure": {"cell": {"a": 6.071, "b": 6.115, "c": 23.563, "alpha": 92.93, "beta": 92.93, "gamma": 99.26}, "sites": [["Sc", "1a", 0, 0, 0], ["Sc", "1a", 0.0055, 0.8263, 0.1546], ["Sc", "1a", 0.0232, 0.6618, 0.3032], ["Sc", "1a", 0.0427, 0.3941, 0.5692], ["Sc", "1a", 0.0479, 0.1536, 0.8674], ["Sc", "1a", 0.2276, 0.7498, 0.687], ["Sc", "1a", 0.234, 0.5146, 0.9823], ["Sc", "1a", 0.2733, 0.8998, 0.5533], ["Sc", "1a", 0.2733, 0.4138, 0.1175], ["Sc", "1a", 0.3013, 0.6387, 0.8267], ["Sc", "1a", 0.477, 0.0064, 0.9364], ["Sc", "1a", 0.4869, 0.7766, 0.2312], ["Sc", "1a", 0.5118, 0.5088, 0.4986], ["Sc", "1a", 0.5145, 0.1569, 0.8043], ["Sc", "1a", 0.5517, 0.6571, 0.3664], ["Sc", "1a", 0.7315, 0.2608, 0.1857], ["Sc", "1a", 0.7381, 0.0229, 0.4815], ["Sc", "1a", 0.7719, 0.4114, 0.0548], ["Sc", "1a", 0.8048, 0.1451, 0.326], ["Sc", "1a", 0.8108, 0.91, 0.6149], ["Sc", "1a", 0.9805, 0.5099, 0.4354], ["Sc", "1a", 0.9827, 0.2716, 0.7312], ["Nb", "1a", 0.2561, 0.2452, 0.2491], ["Nb", "1a", 0.2724, 0.0849, 0.404], ["Nb", "1a", 0.5113, 0.3189, 0.6517], ["Nb", "1a", 0.5437, 0.8928, 0.0755], ["Nb", "1a", 0.7535, 0.7491, 0.7492], ["Nb", "1a", 0.7675, 0.5817, 0.9041], ["O", "1a", 0.0245, 0.6197, 0.7584], ["O", "1a", 0.0499, 0.5076, 0.8791], ["O", "1a", 0.0536, 0.7042, 0.608], ["O", "1a", 0.0845, 0.3039, 0.0453], ["O", "1a", 0.1282, 0.1694, 0.172], ["O", "1a", 0.1532, 0.1177, 0.3217], ["O", "1a", 0.1628, 0.7614, 0.3865], ["O", "1a", 0.1593, 0.8335, 0.2342], ["O", "1a", 0.1938, 0.6028, 0.5061], ["O", "1a", 0.2252, 0.2024, 0.946], ["O", "1a", 0.2327, 0.407, 0.6796], ["O", "1a", 0.2357, 0.3003, 0.7982], ["O", "1a", 0.2945, 0.865, 0.0103], ["O", "1a", 0.2966, 0.9541, 0.8564], ["O", "1a", 0.3054, 0.7625, 0.1238], ["O", "1a", 0.3386, 0.536, 0.2941], ["O", "1a", 0.3734, 0.4078, 0.4135], ["O", "1a", 0.388, 0.0683, 0.4811], ["O", "1a", 0.4028, 0.0089, 0.6422], ["O", "1a", 0.4027, 0.3687, 0.5769], ["O", "1a", 0.4438, 0.8414, 0.7572], ["O", "1a", 0.4663, 0.6496, 0.9218], ["O", "1a", 0.4731, 0.4564, 0.1962], ["O", "1a", 0.4883, 0.555, 0.0481], ["O", "1a", 0.5304, 0.1952, 0.1043], ["O", "1a", 0.5327, 0.1291, 0.2585], ["O", "1a", 0.5559, 0.0115, 0.3788], ["O", "1a", 0.5919, 0.8156, 0.5481], ["O", "1a", 0.6299, 0.6677, 0.6707], ["O", "1a", 0.6456, 0.3273, 0.7331], ["O", "1a", 0.6525, 0.6142, 0.822], ["O", "1a", 0.6539, 0.2591, 0.8876], ["O", "1a", 0.6823, 0.0989, 0.0081], ["O", "1a", 0.6976, 0.9175, 0.1693], ["O", "1a", 0.7291, 0.71, 0.446], ["O", "1a", 0.7413, 0.8057, 0.296], ["O", "1a", 0.791, 0.3635, 0.505], ["O", "1a", 0.8019, 0.4606, 0.3561], ["O", "1a", 0.8102, 0.2613, 0.632], ["O", "1a", 0.8316, 0.0376, 0.7946], ["O", "1a", 0.852, 0.8461, 0.0719], ["O", "1a", 0.8632, 0.9067, 0.9145], ["O", "1a", 0.8897, 0.568, 0.9808], ["O", "1a", 0.9134, 0.488, 0.1365], ["O", "1a", 0.9455, 0.3479, 0.2563], ["O", "1a", 0.9725, 0.1528, 0.421], ["O", "1a", 0.9734, 0.9499, 0.6994], ["O", "1a", 0.998, 0.0534, 0.5482]], "relaxed_in": "r²SCAN", "starting_structure": "a calculated one from the Materials Project"}, "ground_state": {"method": "r²SCAN", "program": "our DFT code", "energy_above_hull_meV_per_atom": 12, "magnetic_order": "none"}, "notes_on_the_results": {"notes": ["Aligned by the mean electrostatic potential, HSE06's valence-band top lies 0.66 eV below r²SCAN's, and its conduction-band bottom 0.42 eV above r²SCAN's, whose gap is 3.45 eV with the supercell's settings. Unless it is said below, a deep level stays put while those edges move, so its depth changes by that edge's shift.", "The formation energies and levels are from single points in our DFT code with r²SCAN, at the same k-point, on the structures that VASP relaxed: the perfect cell's and the defect's at charges of +1, 0 and −1, and also as the trapped electron distorts it. The elements' energies are our DFT code's too, as the chemical potentials are. The structures, the spins, the orbitals that decide which states count and the relaxation that follows a capture are VASP's. So are r²SCAN's own gap and band edges above, and the energy by which the perfect crystal traps a carrier, which therefore compares only roughly with the energies here.", "It isn't known whether the defect can turn negative.", "At a charge of +1, it has 1 Nb at 2.41 Å, 3 Sc at 2.43 to 2.76 Å and 6 O at 2.75 to 2.90 Å, where O had 1 Nb at 1.91 Å, 3 Sc at 2.16 to 2.87 Å and 6 O at 2.66 to 2.98 Å. At a charge of 0 the defect has the localised electron. 77% of its orbital is on one Nb. The Nb's 7 bonds to O, of 1.96 to 2.42 Å, lengthen by between 0.03 and 0.08 Å.", "These energies put the crystal 12 meV per atom above its competing phases of other formulas, which is within the functional's error, so it is taken as level with them, which narrows the chemical potentials' range or fixes them.", "The following capture's numbers are only for information, and aren't settled, since the energy of one of its two charges isn't. At a charge of 0 the defect can capture a hole from the valence-band top, which frees 3.80 eV. The atoms then move, by 1.3 amu^½ Å in mass-weighted distance, and give 0.76 eV to phonons, so the emission peaks at 3.04 eV. Of that relaxation, 0.13 eV is the correction for the cell's size, mostly for the ions' polarisation beyond it. The motion and its forces are only those within the cell. By the forces that set off that motion, the phonons' mean energy is 81 meV, and so the Huang–Rhys factor is 9.3. That makes the band 0.58 eV wide at half its height in the cold, and 0.61 eV at 300 K. The two states' parabolas cross 3.1 eV up, which is the classical barrier to capture without light. Any error in HSE06's gap passes into these energies.", "At a charge of −1 the extra electrons spread widely from each of the search's usual starting structures that settled in PBEsol, whose conduction band lies too low. A DX centre isn't ruled out.", "An electron traps itself beside it by 0.82 eV, and in the perfect crystal by 0.71 eV, both by VASP, so the defect hardly binds it, and the energy and levels at a charge of 0 aren't counted.", "These numbers aren't settled, and are only for information. With the Fermi level at the valence-band top, the formation energy came out at 2.10 eV at a charge of 0. A localised carrier's energy is from an orbital of the distorted cell without it, and moves with its band edge from r²SCAN to HSE06. Counted from the valence-band top, the runs put the level (+1/0) at 3.80 eV.", "Cl₂ and O₂ are taken as no richer than at 1000 K and 1 bar, and all else is at 0 K. With the Fermi level less than 1.70 eV above the valence-band top its energy is below zero, so it would form until it had pushed the Fermi level back. The supercell's shape and volume were held, and the strain around this Cl reaches its images, so the formation energies may be too high or too low.", "Another form of this crystal is 4 meV per atom lower, so this one may be unstable to a distortion that this supercell can't hold."]}, "run_times": {"this_property": ["Our DFT code, r²SCAN single point (76 atoms, 16 k-points): 23 s on 16 vCPUs (AMD EPYC).", "Our DFT code, HSE06 single point with band energies (76 atoms, 9 k-points, bands at 4 k-points): 12 min on 32 vCPUs (AMD EPYC).", "Our DFT code, r²SCAN single point with band energies (76 atoms, 30 k-points, bands at 4 k-points): 50 s on 16 vCPUs (AMD EPYC).", "Our DFT code, r²SCAN DFPT Γ-point phonons, permittivity and Born charges with their ground state (76 atoms, 16 k-points, further k-points of its own for the field's response): 90 min on 16 vCPUs (AMD EPYC).", "pydefect, finite-size charge corrections, 19 runs: 3 to 15 s each on 4 vCPUs, summing to 99 s.", "Our DFT code, r²SCAN single point, 4 runs (228 atoms, 1 k-point): from 2.5 min to 14 min (both of those: charged cell) on 4 vCPUs (Intel Xeon), summing to 29 min.", "Our DFT code, r²SCAN single point (228 atoms, 1 k-point, spin-polarised): 4.6 min on 16 vCPUs (Intel Xeon).", "Our DFT code, r²SCAN single point with band energies (76 atoms, 30 k-points, bands at 13 k-points): 48 s on 16 vCPUs (AMD EPYC).", "Its runs, timed or not, include those on the perfect crystal, and any on an element, but not those behind its hull of competing phases."]}}